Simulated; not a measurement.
{"formula": "Rb2Pb(CO3)2", "space_group": "R-3m", "property": "spin–orbit splittings at the band edges", "method": {"name": "r²SCAN with spin–orbit coupling", "program": "dft", "known_error": "In our tests on 11 semiconductors with no atom heavier than tellurium, r²SCAN's split-off energies were typically 5% under the measured ones (in Carrier and Wei, arXiv:cond-mat/0403409), while its gaps are usually too narrow, and its spin splittings have had only one test against measurement (Sakano et al., arXiv:1205.3005)."}, "notes": ["The bands, and so the gap, were made self-consistent with spin–orbit coupling, with no atom moved.", "The crystal has an inversion, which with time reversal keeps every level twofold, so no band's spins are split.", "Coordinates of k are in the reciprocal axes of the conventional cell.", "The remaining notes are on the crystal's structure and ground state.", "The gap in r²SCAN is typically 20 to 30% too narrow, by our tests.", "With spin–orbit coupling a gap in r²SCAN is usually too narrow, so it needn't be nearer the real one than the gap without."], "structure": {"cell": {"a": 5.59, "c": 19.659}, "sites": [["Rb", "6c", 0, 0, 0.2055], ["Pb", "3a", 0, 0, 0], ["C", "6c", 0, 0, 0.4153], ["O", "18h", 0.1334, 0.8666, 0.5839]], "relaxed_in": "r²SCAN", "starting_structure": "a calculated one, made by putting other elements into a structure from the Materials Project or the Crystallography Open Database and relaxing it with the learned potential PET-OMat"}, "values": {"r²SCAN_gap_without_the_coupling_eV": 3.8, "r²SCAN_gap_with_the_coupling_eV": 3.47, "valence_top_at": "Γ", "conduction_bottom_at": "zone-boundary point k = (0.5, 0, 0.5)", "valence_spin_splitting_meV": 0, "valence_spin_splitting_coefficient_α_eV_Å": 0, "conduction_spin_splitting_meV": 0, "conduction_spin_splitting_coefficient_α_eV_Å": 0}, "ground_state": {"method": "r²SCAN", "program": "dft", "energy_above_hull_meV_per_atom": 16, "magnetic_order": "none"}, "notes_on_the_results": {"notes": ["Without the coupling, neither edge is a threefold level that lies clear of the other bands, so no split-off energy is given."]}, "run_times": {"this_property": ["r²SCAN+SOC single point with band energies (11 atoms, 4×4×4 k-mesh, with a search for the band edges over many further k-points): 14 s on 16 vCPUs (Intel Xeon)."]}}